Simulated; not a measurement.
{"formula": "N2TeS2", "space_group": "C2/m", "property": "orbital make-up of the electronic states", "method": {"name": "r²SCAN+rVV10, with Löwdin's projections of the states", "program": "our DFT code", "known_error": "In our tests on 61 crystals, our DFT code and VASP agreed within 0.05 eV on a centre and 1 point on a share nine times in ten, but another choice of orbitals often changes a share by 10 to 60% of itself, and typically moves a centre by 0.1 eV, or by 0.3 for an early metal's d and 0.7 for a metal's p."}, "notes": ["Our DFT code projects the states on free atoms' orbitals, made orthogonal by Löwdin's method, and our own script averages over energy, so counts and shares are approximate.", "A shell's centre is the mean energy of the middle 80% of its filled states, over all its element's atoms, and its marks are the means around their 10% and 90% points. Its count includes its share of the bonds, so a formally empty shell has one too.", "What a shell has below the lowest energy that is counted, as in the 2s bands of N, O and F, is left out, so its count can be short.", "Energies are from the valence-band top, and states are counted down to −12 eV, or −17 for Te 5s. A shell may have gaps between its marks, so its centre is a mean and needn't be a level. Weight in a distant band can pull a mark far out, and the centre too.", "The shares of the highest filled and the lowest empty state are means over any states that are degenerate with them. Those within 0.3 eV can differ, since a flatter band nearby can outweigh that state.", "The rest of the states lies in shells that aren't named, such as most elements' outer s, or in no orbital, as between the atoms.", "These states are calculated without spin–orbit coupling, which would split Te 5p.", "The remaining notes are on the crystal's structure and ground state.", "Without spin–orbit coupling, a narrow gap in r²SCAN+rVV10 of a compound of Sb, Te, Hg or Tl can be too wide as well as too narrow."], "structure": {"cell": {"a": 6.567, "b": 3.785, "c": 10.066, "beta": 109.91}, "sites": [["N", "4i", 0.4575, 0, 0.5382], ["Te", "2a", 0, 0, 0], ["S", "4i", 0.248, 0, 0.8368]], "relaxed_in": "r²SCAN+rVV10", "starting_structure": "a calculated one from the Alexandria database"}, "values": {"filled_shells": {"N 2p": {"electrons_per_atom": 3.0, "centre_eV": -5.9, "lower_mark_eV": -7.7, "upper_mark_eV": -4.6}, "Te 5s": {"electrons_per_atom": 2.0, "centre_eV": -11.08, "lower_mark_eV": -15.1, "upper_mark_eV": -1.6}, "Te 5p": {"electrons_per_atom": 2.6, "centre_eV": -4.55, "lower_mark_eV": -5.9, "upper_mark_eV": -3.1}, "S 3p": {"electrons_per_atom": 4.4, "centre_eV": -2.44, "lower_mark_eV": -5.3, "upper_mark_eV": -0.5}}, "shares_within_0.3_eV_of_the_valence_band_top_percent": {"S 3p": 82, "Te 5s": 15, "Te 5p": 1, "the rest": 2}, "shares_within_0.3_eV_of_the_conduction_band_bottom_percent": {"Te 5p": 57, "S 3p": 25, "the rest": 18}, "shares_of_the_highest_filled_state_percent": {"S 3p": 82, "Te 5s": 15, "Te 5p": 1, "the rest": 2}, "shares_of_the_lowest_empty_state_percent": {"Te 5p": 60, "S 3p": 20, "N 2p": 1, "the rest": 20}}, "ground_state": {"method": "r²SCAN+rVV10", "program": "our DFT code", "energy_above_hull_meV_per_atom": 68, "magnetic_order": "none"}, "run_times": {"this_property": ["Our DFT code, r²SCAN+rVV10 single point with density of states (5 atoms, 9×9×9 k-mesh, 17×17×17 k-mesh for the density of states): 12 s on 16 vCPUs (AMD EPYC)."]}}